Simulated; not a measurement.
{"formula": "NaLa2CuS4", "space_group": "Cmcm", "property": "electric field gradients and quadrupole couplings", "method": {"name": "r²SCAN+rVV10", "program": "dft", "known_error": "In our tests on 74 crystals, 83 quadrupole couplings of various elements lay typically 10% from the measured ones, and within 25% four times in five, though small ones can be far off."}, "notes": ["The gradients are for atoms at rest. Vzz is the tensor's principal value of largest size. A coupling is the size of eQVzz/h, for the isotope's tabulated quadrupole moment Q (Stone, IAEA, INDC(NDS)-0833, 2021). A site's number counts its element's sites in the structure's order.", "The remaining notes are on the crystal's structure and ground state.", "r²SCAN+rVV10 puts Cu's and Ag's filled d levels too high, so such a compound's gap is typically 0.6 to 1.1 eV too narrow, and can close."], "caution": "Some of these results are doubtful; see the notes after them.", "structure": {"cell": {"a": 4.091, "b": 13.617, "c": 14.081}, "sites": [["Na", "4c", 0, 0.1082, 0.25], ["La", "8f", 0, 0.365, 0.0643], ["Cu", "4c", 0, 0.84, 0.25], ["S", "4a", 0, 0, 0], ["S", "4c", 0, 0.4388, 0.25], ["S", "8f", 0, 0.2682, 0.6217]], "relaxed_in": "r²SCAN+rVV10", "starting_structure": "a calculated one, made by putting other elements into a structure from the Materials Project or the Crystallography Open Database and relaxing it with the learned potential PET-OMat"}, "values": {"sites": {"Na": {"Vzz_1e21_V_per_m2": 0.29, "asymmetry": 0.55, "isotope": "23Na", "quadrupole_coupling_size_MHz": 0.724, "highest_NQR_line_MHz": 0.38}, "La": {"Vzz_1e21_V_per_m2": -1.5, "asymmetry": 0.83, "isotope": "139La", "quadrupole_coupling_size_MHz": 7.46, "highest_NQR_line_MHz": 1.48}, "Cu": {"Vzz_1e21_V_per_m2": 1.05, "asymmetry": 0.7, "Vzz_axis": "along c", "isotope": "63Cu", "quadrupole_coupling_size_MHz": 5.56, "highest_NQR_line_MHz": 3.0}, "S1": {"Vzz_1e21_V_per_m2": -0.38, "asymmetry": 0.67, "isotope": "33S", "quadrupole_coupling_size_MHz": 0.642, "highest_NQR_line_MHz": 0.344}, "S2": {"Vzz_1e21_V_per_m2": 6.68, "asymmetry": 0.94, "isotope": "33S", "quadrupole_coupling_size_MHz": 11.2, "highest_NQR_line_MHz": 6.37}, "S3": {"Vzz_1e21_V_per_m2": 4.08, "asymmetry": 0.33, "isotope": "33S", "quadrupole_coupling_size_MHz": 6.85, "highest_NQR_line_MHz": 3.49}}}, "ground_state": {"method": "r²SCAN+rVV10", "program": "dft", "energy_above_hull_meV_per_atom": 66, "magnetic_order": "none"}, "notes_on_the_results": {"notes": ["By Löwdin's projections, Cu's d orbitals hold 9.77 electrons, and dxy + dx²−y² − (dxz + dyz)/2 − dz² is +0.04, with z along the axis of Vzz. These counts move charge from anions to cations, so they compare only between sites with like neighbours, and to about 0.03 electron. A positive imbalance makes Vzz more positive, but uneven p orbitals, which aren't counted, often outweigh it.", "Where the asymmetry is near 1, Vzz's sign and axis say little."]}, "run_times": {"this_property": ["r²SCAN+rVV10 single point with electric field gradients (16 atoms, 96 k-points): 53 s on 4 vCPUs (Intel Xeon).", "r²SCAN+rVV10 single point (16 atoms, 96 k-points): 78 s on 4 vCPUs (Intel Xeon).", "Together these used 8.7 vCPU-minutes."]}}